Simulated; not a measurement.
{"material": "amorphous Al₂SiO₅", "defect": "As in place of Al", "method": "These results are calculated by density functional theory, in the hybrid HSE06 unless a key names another functional. The film is modelled by 6 periodic cells, with no surface, which were chosen from 8 for a low energy, a wide gap and few dangling bonds. First the learned potential PET-MAD-S 1.6 quenched them from the melt at about 70 K/ps, with springs to keep hot anions from pairing. r²SCAN then aged each by keeping whichever of over 100 local disturbances lowered it, and r²SCAN+rVV10 relaxed it to zero stress. Plain r²SCAN then relaxed its atoms once more. Each site is a random Al atom of a cell. The film only relaxes about the defect, and isn't melted or annealed with it, so an impurity that was there during growth may be bonded otherwise. Our plane-wave PAW DFT code relaxed each charge at fixed volume and spin, first in r²SCAN (500 eV) from distorted starts and from the neighbouring charges' structures, and then in HSE06 (450 eV) from the best of those, at the k-point (¼, ¼, ¼), with Γ too for the band edges. Spin–orbit coupling and zero-point motion are left out. Charged cells have Kumagai and Oba's correction, and vertical levels that of Gake et al., both in our own code, with the film's dielectric constants from perturbation theory in r²SCAN, at Γ in one to three of its cells.", "known_error": "In our tests, mostly on vacancies, H and main-group guests in oxides and nitrides, a site's thermodynamic level in HSE06 moved by 0.05 eV in VASP at the same structures (root mean square), by 0.2 in a cell four times as large, and by 0.2 with 60% more starts, which moved a mean of six sites by 0.1. Most hardly moved, and a few by 1 eV or more. Those starts moved HSE06's vertical levels by 0.4 eV, and formation energies in both HSE06 and r²SCAN by 0.2, apart from two sites in Si₃N₄. Where we compared them, HSE06's gaps of such cells lay from about 1.5 eV under measured ones (SiO₂ and AlN) to about 1 over (Nb₂O₅), so whether a level near an edge is in a real film's gap isn't settled.", "check_against_measurements": "In HSE06, eleven vertical levels in amorphous oxides were 0.9 eV from measured absorption, photoemission and detrapping energies (root mean square), which misses our bar of 0.6, though an absorption also has the attraction that these leave out. The error in a change was 1.2 eV, against 2.1 for predicting none. HSE06's thermodynamic levels in two silicate glasses failed against redox potentials in melts: under 80% of pairs were in order, and changes were worse than predicting none. A melt compensates each charge and these cells don't, and the errors follow the defect's charge, by about 1 eV for each unit.", "warnings": ["Some of these results are doubtful; see the notes after them."], "definitions": "A level is the Fermi level at which two relaxed charges are equal in energy, whatever barrier lies between them. A vertical level keeps the atoms of its first charge, and has no attraction between electron and hole. Each method's edges are its own highest filled and lowest empty levels of the same cell with nothing added. They can be tail states, and they and the film's own traps can lie on the miscoordinated atoms that a fast quench leaves. U is the level at which a charge gains an electron less that at which it loses one. It is given only at sites where every carrier is on or beside the defect, and the spin on the As changes in both steps with no bond between anions made or broken, so its mean needn't be the difference of the mean levels. A carrier counts as spread if under about half of it lies in a sphere of 15 atoms' volume. So small a cell can't hold a shallow, hydrogen-like state. A state with no unpaired electron is spin-restricted. Each method has its own state of each charge, which is the lowest that it found, except that one with a spread carrier has to be 0.7 eV lower to count, and one with a carrier trapped elsewhere 0.5 eV. Charges that weren't tried can be lower, as the film itself can trap further carriers. A bond is any contact within 0.45 Å of the covalent radii's sum that no third atom bridges at over 80°. Formation energies have the Fermi level at the method's own valence edge, and exchange atoms with black As and fcc Al. They leave out what the glass itself gained, where undoing the defect shows a gain. If the As held all the change, its formal valence would be the charge plus 3. An atom's spin or share is that in its Voronoi cell.", "charges_tried": ["+2", "+1", "0", "−1"], "site": "5 of 6", "place_angstrom": [0.59, 6.85, 8.9], "bonds_of_the_Al_that_was_there_in_r2scan": "O at 1.70, O at 1.75, O at 1.75, O at 1.84 Å", "the_host_cells_atoms_by_number_of_bonds_in_r2scan": {"Al": {"4": 16, "5": 10, "6": 2}, "O": {"2": 27, "3": 42, "4": 1}, "Si": {"4": 12, "5": 2}}, "structure_before_relaxing_made_from_the_r2scan_host": {"lattice_angstrom": [[11.009, -0.311, -0.228], [-0.307, 11.011, 0.206], [-0.23, 0.211, 10.823]], "positions_angstrom": {"Al1": [6.0, 6.7, 10.81], "Al2": [8.06, 6.81, 1.91], "Al3": [0.37, 4.8, 1.29], "Al4": [4.64, 6.06, 7.25], "Al5": [0.9, 2.07, 6.9], "Al6": [4.63, 9.27, 8.98], "Al7": [7.12, 8.75, 8.77], "Al8": [1.11, 8.43, 4.56], "Al9": [6.62, 0.71, 7.56], "Al10": [6.3, 3.85, 6.67], "Al11": [0.05, 7.91, 0.75], "Al12": [3.4, 9.08, 6.55], "Al13": [-0.31, 6.62, 5.74], "Al14": [2.68, 6.53, 0.57], "Al15": [4.84, 7.39, 2.57], "Al16": [1.22, 1.0, 9.64], "Al17": [4.71, 1.25, 10.15], "Al18": [0.21, 3.63, 4.38], "Al19": [6.1, 2.86, 4.04], "Al20": [9.0, 5.83, 9.9], "Al21": [4.12, 9.52, 1.2], "Al22": [1.09, 2.27, 1.63], "Al23": [0.47, 10.27, 6.88], "Al24": [3.29, 3.5, 5.77], "Al25": [4.14, 1.19, 2.29], "Al26": [9.71, 8.65, 3.17], "Al27": [2.98, 5.96, 4.7], "O28": [5.08, 4.39, 8.02], "O29": [6.64, 10.28, 4.28], "O30": [3.37, 5.22, 1.55], "O31": [9.57, 10.31, 3.63], "O32": [1.33, 3.64, 0.29], "O33": [3.64, 7.84, 1.3], "O34": [0.73, 3.86, 2.71], "O35": [11.27, 4.82, 8.83], "O36": [3.42, 10.2, 7.92], "O37": [9.53, 7.81, 12.54], "O38": [-0.74, 7.38, 10.05], "O39": [7.59, 7.9, 7.38], "O40": [7.44, 3.87, 5.0], "O41": [5.1, 1.23, 8.37], "O42": [0.92, 9.38, 3.14], "O43": [0.21, 7.14, 7.27], "O44": [4.15, 7.03, 4.07], "O45": [3.03, 1.08, 9.53], "O46": [4.92, 1.11, 3.83], "O47": [6.05, 10.01, 8.21], "O48": [10.23, 1.93, 3.92], "O49": [1.41, 6.71, 4.77], "O50": [5.23, 3.67, 2.74], "O51": [3.39, 5.31, 6.29], "O52": [10.36, 1.86, 0.96], "O53": [8.44, 0.55, 7.99], "O54": [6.32, 5.76, 6.58], "O55": [4.77, 2.99, 10.34], "O56": [8.71, 6.09, 5.76], "O57": [4.83, 5.66, 10.19], "O58": [2.82, 4.45, 9.2], "O59": [7.4, 10.8, 1.78], "O60": [1.57, 0.4, 7.8], "O61": [1.4, 3.33, 5.67], "O62": [1.69, 9.21, 6.05], "O63": [8.33, 5.56, 3.1], "O64": [8.27, 5.51, 8.35], "O65": [9.5, 4.51, 11.1], "O66": [4.2, 7.79, 7.51], "O67": [3.07, 4.32, 4.02], "O68": [7.25, 2.01, 3.01], "O69": [2.05, 7.24, 9.79], "O70": [1.07, 2.61, 8.75], "O71": [1.05, 0.82, 2.86], "O72": [1.0, 6.44, 1.28], "O73": [7.39, 2.65, 7.45], "O74": [6.27, 0.85, 5.9], "O75": [1.58, 0.84, 0.61], "O76": [9.24, 2.78, 9.27], "O77": [4.27, 9.83, 5.28], "O78": [5.08, 3.29, 5.51], "O79": [5.79, 8.08, 9.75], "O80": [0.28, 11.6, 5.72], "O81": [7.87, 8.38, 2.93], "O82": [10.21, 4.68, 4.69], "O83": [-0.73, 11.54, 9.81], "O84": [3.08, 2.0, 6.83], "O85": [10.14, 2.19, 6.81], "O86": [8.45, 9.37, 9.63], "O87": [7.81, 2.2, 0.4], "O88": [6.2, 6.7, 1.74], "O89": [7.98, 6.28, 0.12], "O90": [10.38, 7.8, 4.56], "O91": [9.98, 9.68, 7.44], "O92": [5.42, 9.14, 2.36], "O93": [0.95, 9.41, 0.73], "O94": [3.01, 2.53, 2.1], "O95": [3.02, 10.62, 2.09], "O96": [5.51, 1.0, 1.14], "O97": [4.38, 10.29, 10.47], "Si98": [3.69, 4.0, 2.53], "Si99": [7.77, 6.37, 7.09], "Si100": [7.14, 1.33, 1.6], "Si101": [8.93, 2.17, 7.82], "Si102": [6.91, 9.68, 2.84], "Si103": [8.55, 4.94, 4.53], "Si104": [4.4, 4.27, 9.52], "Si105": [9.3, 10.37, 8.72], "Si106": [1.29, 10.52, 1.91], "Si107": [3.41, 0.83, 7.93], "Si108": [1.3, 4.02, 9.49], "Si109": [9.34, 2.64, 0.05], "Si110": [5.34, 10.96, 4.97], "Si111": [10.85, 0.48, 3.82], "As112": [0.59, 6.85, 8.9]}}, "gap_in_hse06_ev": 5.68, "gap_in_r2scan_ev": 4.56, "levels": [{"charges": "+2/+1", "above_valence_edge_in_hse06_ev": 2.59, "below_conduction_edge_in_hse06_ev": 3.09, "above_valence_edge_in_r2scan_ev": 1.63}, {"charges": "+1/0", "above_valence_edge_in_hse06_ev": 1.3, "below_conduction_edge_in_hse06_ev": 4.38, "above_valence_edge_in_r2scan_ev": 0.43}, {"charges": "0/−1", "above_valence_edge_in_hse06_ev": 4.88, "below_conduction_edge_in_hse06_ev": 0.81, "above_valence_edge_in_r2scan_ev": 3.99}, {"charges": "+2/0", "above_valence_edge_in_hse06_ev": 1.95, "below_conduction_edge_in_hse06_ev": 3.74, "above_valence_edge_in_r2scan_ev": 1.03}], "vertical_levels": [{"from_charge": "+2", "to_charge": "+1", "above_valence_edge_in_hse06_ev": 5.0, "below_conduction_edge_in_hse06_ev": 0.69}, {"from_charge": "+1", "to_charge": "+2", "above_valence_edge_in_hse06_ev": -0.13, "below_conduction_edge_in_hse06_ev": 5.81, "notes_on_hse06": ["Here it lies within the valence band."]}, {"from_charge": "+1", "to_charge": "0", "above_valence_edge_in_hse06_ev": 4.18, "below_conduction_edge_in_hse06_ev": 1.5}, {"from_charge": "−1", "to_charge": "0", "above_valence_edge_in_hse06_ev": 2.67, "below_conduction_edge_in_hse06_ev": 3.01}], "u_by_charge_in_hse06_ev": {"+1": -1.3, "0": 3.58}, "states_in_hse06": [{"charge": "+2", "unpaired_electrons": 0, "lowest_of_the_charges_tried_at_fermi_levels": "below 1.95 eV", "formation_energy_in_r2scan_ev": 2.58, "correction_included_in_hse06_ev": 1.29, "bonds_of_the_added_As": "O at 1.65, O at 1.67, O at 1.69, O at 1.75 Å", "unpaired_electrons_tried_in_either_method": [0], "starts": {"HSE06": 1, "r²SCAN": 12}, "largest_force_ev_per_angstrom": 0.018, "relaxed_positions_of_atoms_that_moved_over_0.15_angstrom": {"Al1": [5.85, 6.79, 10.84], "Al14": [2.89, 6.37, 0.46], "Al20": [8.85, 5.8, 9.94], "O28": [5.17, 4.7, 8.2], "O30": [3.32, 5.21, 1.7], "O33": [3.67, 7.81, 1.15], "O44": [3.98, 7.11, 4.04], "O55": [4.73, 3.15, 10.34], "O57": [4.41, 5.88, 10.38], "O69": [1.97, 7.2, 9.59], "O72": [1.1, 6.39, 1.07], "Si104": [4.32, 4.44, 9.56]}}, {"charge": "+1", "unpaired_electrons": 1, "carriers": "on or beside the defect", "formation_energy_in_r2scan_ev": 4.21, "correction_included_in_hse06_ev": 0.39, "bonds_of_the_added_As": "O at 1.75, O at 1.76, O at 1.81, O at 1.85 Å", "atoms_with_most_spin": [{"atom": "As112", "spin": 0.4}, {"atom": "O43", "spin": 0.23, "from_the_added_atom_angstrom": 1.7, "bonds": "Al at 1.73, As at 1.75 Å"}, {"atom": "O69", "spin": 0.21, "from_the_added_atom_angstrom": 1.8, "bonds": "Al at 1.75, As at 1.81 Å"}], "unpaired_electrons_tried_in_either_method": [1], "starts": {"HSE06": 1, "r²SCAN": 15}, "largest_force_ev_per_angstrom": 0.018, "relaxed_positions_of_atoms_that_moved_over_0.15_angstrom": {"Al1": [5.97, 6.71, 10.65], "Al4": [4.65, 6.06, 7.49], "Al14": [2.58, 6.53, 0.74], "Al26": [9.57, 8.6, 3.21], "O28": [4.95, 4.02, 7.84], "O35": [11.42, 4.96, 8.79], "O43": [-0.21, 6.93, 7.3], "O54": [6.29, 5.67, 6.74], "O55": [4.91, 3.06, 10.37], "O57": [5.07, 5.72, 9.53], "O69": [2.1, 7.13, 9.88], "O88": [6.1, 6.64, 1.59], "Si104": [4.5, 4.17, 9.37], "As112": [0.64, 7.0, 8.83]}}, {"charge": "0", "unpaired_electrons": 0, "carriers": "on or beside the defect", "lowest_of_the_charges_tried_at_fermi_levels": "above 1.95 eV and below 4.88 eV", "formation_energy_in_r2scan_ev": 4.64, "bonds_of_the_added_As": "O at 1.69, O at 1.77, O at 1.90 Å", "unpaired_electrons_tried_in_either_method": [0, 2], "starts": {"HSE06": 1, "r²SCAN": 33}, "largest_force_ev_per_angstrom": 0.019, "relaxed_positions_of_atoms_that_moved_over_0.15_angstrom": {"Al6": [4.48, 9.14, 9.32], "Al9": [6.54, 0.59, 7.6], "Al14": [2.92, 6.76, 0.94], "Al15": [4.93, 7.49, 2.94], "Al21": [3.97, 9.28, 1.15], "O33": [3.36, 7.88, 2.22], "O36": [3.34, 10.12, 8.05], "O43": [-0.11, 7.0, 7.27], "O44": [4.44, 6.87, 4.46], "O47": [5.89, 9.94, 8.3], "O51": [3.31, 5.19, 6.35], "O55": [4.58, 2.93, 10.29], "O57": [5.02, 5.5, 10.36], "O58": [2.86, 4.71, 9.25], "O66": [4.09, 7.65, 7.52], "O69": [3.36, 8.18, 10.61], "O72": [1.13, 6.5, 0.97], "O96": [5.53, 1.15, 1.18], "O97": [4.49, 10.4, 10.64], "As112": [0.65, 6.96, 8.77]}}, {"charge": "−1", "unpaired_electrons": 1, "carriers": "on or beside the defect", "lowest_of_the_charges_tried_at_fermi_levels": "above 4.88 eV", "formation_energy_in_r2scan_ev": 8.64, "correction_included_in_hse06_ev": 0.05, "bonds_of_the_added_As": "O at 1.72, O at 1.82 Å", "atoms_with_most_spin": [{"atom": "As112", "spin": 0.69}], "unpaired_electrons_tried_in_either_method": [1], "starts": {"HSE06": 1, "r²SCAN": 30}, "largest_force_ev_per_angstrom": 0.022, "relaxed_positions_of_atoms_that_moved_over_0.15_angstrom": {"Al3": [0.46, 4.87, 1.16], "Al6": [4.48, 9.13, 9.32], "Al9": [6.54, 0.56, 7.59], "Al13": [-0.36, 6.59, 5.58], "Al14": [2.89, 6.78, 0.95], "Al15": [4.92, 7.5, 2.94], "Al21": [3.96, 9.28, 1.15], "O33": [3.35, 7.9, 2.22], "O35": [11.46, 4.95, 8.81], "O36": [3.34, 10.11, 8.07], "O38": [-0.91, 7.48, 10.11], "O43": [-0.08, 6.96, 7.2], "O44": [4.44, 6.88, 4.46], "O47": [5.89, 9.92, 8.27], "O57": [4.95, 5.53, 10.34], "O69": [3.37, 8.19, 10.62], "O72": [1.13, 6.5, 1.03], "O88": [6.13, 6.77, 1.87], "O89": [7.93, 6.23, 0.26], "O97": [4.5, 10.4, 10.63], "As112": [1.14, 6.82, 8.41]}}], "notes_on_the_results": {"warnings": ["HSE06 often shares a hole between two O in silica, as at five of our six sites of Al there, where spin resonance finds it on one."]}}